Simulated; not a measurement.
{"formula": "Au3Sn2Bi2", "space_group": "C2/m", "property": "optical response and colour of a metal", "method": {"name": "r²SCAN+rVV10", "program": "dft", "known_error": "In our tests on 21 metals, its reflectance near 633 nm missed the measured one by 4 percentage points in the median, but by 19 to 28 in copper, TiN and AuAl₂, and in an earlier test by 38 in VN."}, "notes": ["The spectrum is that of independent particles, without local fields or spin–orbit coupling. The free electrons' damping isn't calculated, but taken as 0.1 eV. The transitions between bands are smeared by 0.1 eV, and their lifetimes, which would smooth peaks and dips, are left out.", "A reflectance is a flat surface's at normal incidence, and the colour is that of its mirror reflection in daylight. They and ε are means over polarisations. The film is free-standing and has that mean ε, and the sunlight is AM1.5G. The sphere is far smaller than the wavelength, and a value for a range is a mean over photon energy.", "r²SCAN+rVV10 puts the filled d bands of Au too high, so any transitions from them begin too low, in a true metal by some tenths of an eV.", "The lowest plasmon is taken as the first energy at which ε₁ rises through zero with an ε₂ under 2, or under 5 if that zero is sharp. The strongest peak of energy loss can lie far higher. Over 8 eV ε₁ often grazes zero, so the plasmon can be many eV wide, and another zero could have counted. Its energy hasn't been tested against measurement."], "structure": {"cell": {"a": 13.621, "b": 4.376, "c": 5.981, "beta": 91.69}, "sites": [["Au", "2a", 0, 0, 0], ["Au", "4i", 0.1721, 0, 0.7434], ["Sn", "4i", 0.4553, 0, 0.2755], ["Bi", "4i", 0.1951, 0, 0.2612]], "relaxed_in": "r²SCAN+rVV10", "starting_structure": "a calculated one from the Alexandria database"}, "values": {"unscreened_plasma_energy_of_free_electrons_eV": 5.84, "least_unscreened_plasma_energy_over_polarisations_eV": 4.64, "polarisation_of_plasmon_and_onset": "in the direction in which the crystal conducts best", "lowest_plasmon_eV": 10.88, "interband_onset_eV": null, "reflectance_percent": {"450 nm": 70, "550 nm": 69, "633 nm": 68, "650 nm": 68}, "permittivity_at_633_nm": {"ε1": -13, "ε2": 26}, "interband_ε2": {"0.5 eV": 68, "0.75 eV": 47, "1 eV": 42, "1.25 eV": 43, "1.5 eV": 38, "2 eV": 25, "3 eV": 10, "5 eV": 5.4}, "plasmonic_quality_−ε1/ε2_at_633_nm": 0.49, "colour_CIELAB": {"L*": 86, "a*": -1, "b*": -1, "C*": 1}, "sunlight_absorbed_by_an_opaque_piece_percent": 29, "daylight_through_a_10_nm_film_percent": 16, "width_of_hyperbolic_range_eV": 0.0, "absorption_of_a_small_sphere_in_water_um2_per_um3": {"400 to 700 nm": 12, "700 to 1350 nm": 3.3}, "mean_interband_ε2_from_800_to_2500_nm": 46}, "ground_state": {"method": "r²SCAN+rVV10", "program": "dft", "energy_above_hull_meV_per_atom": 27, "magnetic_order": "none"}, "notes_on_the_results": {"notes": ["The free electrons' plasma energy is 5.84 eV (6.7 along c, 6.0 along b and 4.6 along a). The plasmon is given for light polarised in the direction in which the crystal conducts best. With the transitions between bands, the lowest plasmon lies at 10.88 eV, where that polarisation's ε₁ rises through zero and ε₂, with the free electrons' part, is 1.2.", "For light polarised in the direction in which the crystal conducts best, the ε₂ of the transitions between bands is already over 1 at 0.3 eV, the lowest energy that is looked at, so no onset is given. A clear window, in which it stays under 1 just above the plasmon, is looked for only where the plasmon lies under 5 eV.", "At 633 nm, depending on the polarisation, the reflectance runs from 64 to 72%, a contrast of 8 points.", "The absorption of a small sphere of it in water has no strong, clear peak between 0.5 and 5 eV, but rises to 99 μm² per μm³ by 5 eV. The sphere's plasmon needs ε₁ near −3.5 and a small ε₂."]}, "run_times": {"this_property": ["r²SCAN+rVV10 single point with independent-particle optics (7 atoms, 360 k-points, 180-point k-mesh for the optics, 110 bands, k·p interpolation between the k-points): 20 s on 16 vCPUs (AMD EPYC)."]}}